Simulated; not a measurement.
{"material": "amorphous As₂₈Ge₂₁Te₂₉Se₂₂", "nominal_atomic_percent": {"As": 28.0, "Ge": 21.0, "Se": 22.0, "Te": 29.0}, "how_its_cells_were_made": "A learned potential (a NEP) cooled 6 melts of about 100 atoms (starting temperature 1200 K) at 0.7 K/ps, under 0.3 GPa, and another, PET-MAD, annealed them. VASP, in r²SCAN+rVV10 without spin, then relaxed each glass's atoms and volume at 0 K. The melts were cooled under a load, which was chosen to bring six trial glasses near their measured densities. So fast a quench leaves more disorder than a real glass has, and the composition may really crystallise or unmix.", "cells": 6, "density": {"method": "The volume that VASP's r²SCAN+rVV10 gave after the learned potential's quench.", "known_error": "It was about 4% under the measured density in 32 chalcogenide glasses and films.", "g_per_cm3": 4.92}, "thermal_conductivity": {"method": "Calculated by the harmonic theory of Allen and Feldman, in r²SCAN+rVV10 without spin, by our plane-wave PAW DFT code. That relaxed each cell's atoms again at its volume, to 0.003 eV/Å, and found its force constants by perturbation theory, at 300 eV and Γ. They were interpolated to 4×4×4 wavevectors, with the long-ranged forces of the Born charges. Those forces are left out in cell 4, where the filled and empty levels at that k-point, which may be a defect's, lie within 0.5 eV, and the levels there are smeared by 0.05 eV. A mode's diffusivity sums its couplings to the others by the heat flux, and we gave that sum's delta function a Gaussian's standard deviation of 0.36 to 0.38 meV, which is four spacings of the lower half of the modes. The modes have Bose–Einstein statistics, and the structure is frozen at every temperature. Anharmonicity, the long free paths of sound waves, any electrons' heat and a film's interfaces are left out.", "known_error": "It usually reads low, and it failed its check on changes. For about 35 chalcogenide glasses and films at room temperature, it gave a median of about 0.75 of the measured value, and 0.6 to 1.15 for eight in ten. Most bulk selenides read about 0.7, as did Ge₂Sb₂Te₅, the best-measured film, while one laboratory's films and two Te-rich glasses mostly read high. It followed the changes among bulk Ge–Ga–Se glasses, but among like tellurides it did worse than assuming none. Other temperatures are unchecked, and many such glasses soften or crystallise below 600 K.", "numerical_tests": "In tests on about ten chalcogenide cells, another k-point moved the value at 300 K by up to 4%, and the recommended 500 eV by about 1% at most. Leaving out the Born charges' forces lowered it by 2 to 6%. VASP's force constants, with our own sum, gave 7% more in one cell. Twice the atoms moved GeSe₂'s by −1 ± 3%.", "at_300_k_w_per_m_k": 0.138, "its_standard_error_over_the_cells": 0.004, "by_cell_at_300_k_w_per_m_k": {"1": 0.144, "2": 0.13, "3": 0.14, "4": 0.134, "5": 0.128, "6": 0.152}, "thermal_diffusivity_at_300_k_mm2_per_s": 0.107, "by_temperature_w_per_m_k": {"100 K": 0.127, "150 K": 0.133, "200 K": 0.136, "250 K": 0.137, "300 K": 0.138, "400 K": 0.139, "500 K": 0.139, "600 K": 0.139}}, "minimum_thermal_conductivity": {"method": "Cahill and Pohl's formula, for comparison, with the speeds of sound from Voigt's averages of VASP's r²SCAN+rVV10 elastic constants. For those a learned potential proposed how the ions follow a strain.", "known_error": "It reads high. For about 35 chalcogenides, the value at 300 K was a median 1.3 times the measured one, and 1.1 to 2.1 for eight in ten. Such cells' Young's moduli average about 14% under the measured ones, so the speeds are probably a little low.", "longitudinal_and_transverse_speeds_km_per_s": [2.33, 1.27], "at_300_k_w_per_m_k": 0.27, "at_high_temperature_w_per_m_k": 0.28}, "thermodynamics": {"method": "Our harmonic sums over the same r²SCAN+rVV10 modes of our DFT code, at constant volume.", "known_error": "They weren't checked against measurements. They leave out anharmonicity, expansion, the glass transition and the configurational entropy.", "heat_capacity_j_per_g_k": {"100 K": 0.198, "150 K": 0.233, "200 K": 0.249, "250 K": 0.258, "300 K": 0.263, "400 K": 0.268, "500 K": 0.271, "600 K": 0.272}, "vibrational_entropy_at_300_k_j_per_k_and_mole_of_atoms": 42.5, "zero_point_energy_mev_per_atom": 24.9}, "vibrations": {"method": "Our sums over the same harmonic r²SCAN+rVV10 modes and Allen–Feldman diffusivities of our DFT code, with the cells pooled. A participation ratio is 1 where all atoms share a mode's energy equally.", "known_error": "They weren't checked against measurements. In four cells of various glasses, VASP's wavenumbers agreed within about 5 cm⁻¹ (root mean square). So small a cell describes the lowest band poorly, and overstates a localised mode's participation ratio.", "columns": ["per cent of the modes", "their mean diffusivity in mm²/s", "per cent of the conductivity at 300 K", "their mean participation ratio at Γ", "per cent of the infrared intensity at Γ, by the Born charges of cells 1, 2, 3, 5 and 6"], "by_wavenumber_per_cm": {"0 to 20": [2.5, 0.456, 11.3, 0.29, 0.8], "20 to 40": [9.1, 0.285, 25.3, 0.4, 3.3], "40 to 60": [11.6, 0.2, 22.8, 0.43, 3.6], "60 to 80": [11.9, 0.146, 16.9, 0.44, 4.6], "80 to 100": [10.6, 0.103, 10.6, 0.41, 6.1], "100 to 120": [6.8, 0.071, 4.6, 0.32, 4.7], "120 to 140": [4.1, 0.037, 1.4, 0.18, 4.1], "140 to 160": [3.7, 0.014, 0.5, 0.1, 5.6], "160 to 180": [4.5, 0.015, 0.6, 0.1, 6.8], "180 to 200": [6.1, 0.019, 1.0, 0.11, 10.7], "200 to 220": [6.9, 0.02, 1.3, 0.12, 11.0], "220 to 240": [8.2, 0.024, 1.7, 0.15, 13.9], "240 to 260": [7.3, 0.02, 1.3, 0.12, 13.0], "260 to 280": [4.6, 0.012, 0.5, 0.08, 7.6], "280 to 300": [1.6, 0.007, 0.1, 0.06, 3.1], "300 to 320": [0.2, 0.002, 0.0, 0.04, 1.0]}}, "dielectric_response": {"method": "Perturbation theory in r²SCAN+rVV10 by our DFT code, on one shifted k-point, with the ions' part from the harmonic modes at Γ. One soft mode can dominate that part in a cell, so these are medians over cells 1, 2, 3, 5 and 6.", "known_error": "These weren't checked against measurements, and defect levels in a quenched cell's gap can inflate them. In 99 chalcogenide cells the electronic constant was a median 6% above that of a method in VASP, and the static one 9%. In cells 1, 2, 3, 5 and 6, the program warned that the k-points may be too few for this response.", "electronic_dielectric_constant": 11.7, "static_dielectric_constant": 17.4, "mean_born_charges_e": {"As": 0.66, "Ge": 2.11, "Se": -1.57, "Te": -0.88}}, "run_times": ["r²SCAN+rVV10 relaxation, perturbation theory with a field and Allen–Feldman sums in our DFT code, 5 runs (100 atoms): 1,173 to 1,349 s each on 16 vCPUs (AMD EPYC).", "r²SCAN+rVV10 relaxation, perturbation theory and Allen–Feldman sums in our DFT code (100 atoms): 793 s on 16 vCPUs (AMD EPYC)."]}